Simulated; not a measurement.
{"material": "Imma BaAg₂(121) on Pm-3m TmMg(110)", "family": "joints between two conductors", "design": {"substrate": "TmMg", "film": "BaAg2", "fit": 1}, "method": "One abrupt interface between two stoichiometric slabs in vacuum, at 0 K, with the film strained to the substrate. Indices are on the axes of each space group's standard setting. Each crystal was relaxed beforehand in r²SCAN+rVV10 in VASP. The learned potential PET-MAD ranked its faces and endings, and with D3 chose the arrangement, and but for magnetic metals and some other magnets set the film's thinning and inner displacements and each slab's far face, which DFT holds as they are. r²SCAN+rVV10 in our DFT code (PAW, 480 eV, dipole correction) relaxed up to 6 Å on each side of the interface, and the same atoms of each slab alone, for up to three pairs of endings. The values are those of the pair with the highest work of separation less the cost of its two cuts, which is the potential's less what the bare slabs gain in DFT.", "check_against_measurements": {"summary": "The works were compared with published values for 30 pairs. The 6 pairs of solid elements, whose values rest on estimated surface energies, were 0.27 J/m² off (root mean square), but the 24 of a metal on a carbide, nitride or boride, mostly measured as liquid drops and then raised by 28% (the median by which the solid metals' calculated surface energies exceed their liquids' measured surface tensions), were 1.3 J/m² too high on average, and their differences hardly beat predicting none (1.15 against 1.26 J/m²). The work functions of 41 faces, nearly all of elements, were 0.31 eV off, and 0.11 eV too low on average. Works between other compounds, and the distance, are unchecked. About a fifth of the library was added after this comparison: most of its magnets, ordered alloys and semimetals, every crystal of over 24 atoms, and those with Pr, Nd or a noble gas.", "properties": {"work of separation": {"bar": "missed, with an error in a change of 1.18 J/m², against a bar of 0.45 and 1.44 for predicting no change", "least_change_taken_as_resolved": "1.45 J/m²"}, "contact potential": {"bar": "missed, with an error in a change of 0.41 eV, against a bar of 0.30 and 0.82 for predicting no change", "least_change_taken_as_resolved": "0.45 eV"}}}, "known_limit": "Where our DFT code holds a lanthanide's 4f shell in the core, it uses pslibrary's PAW files with an added f projector. That projector was set by agreement with VASP, so a repeat in VASP isn't wholly independent.", "warnings": ["The 4f electrons of Tm are held in the core, as for a trivalent atom, by pslibrary's PAW files with an added f projector that was set by agreement with VASP.", "Nothing tests how far the two crystals would react in time, or whether this interface could be grown. Other faces, endings or oxygen contents can give very different values."], "caution": "Some of these results are doubtful; see the notes after them.", "substrate": {"formula": "TmMg", "space_group": "Pm-3m", "lattice_lengths_A": [3.736, 3.736, 3.736], "face": "(110)", "cells_in_the_ending": 1, "outer_planes_before_relaxing": "TmMg, TmMg at 2.6 Å", "on_the_relaxed_bare_face": "each element's outermost atom lies at a depth of 0.0 Å for Mg and 0.3 Å for Tm", "bare_work_function_eV": 3.83}, "film": {"formula": "BaAg2", "space_group": "Imma", "lattice_lengths_A": [4.95, 7.989, 8.359], "face": "(121)", "cells_in_the_ending": 1, "outer_planes_before_relaxing": "Ag, Ba₂Ag₂ at 0.8 Å, Ag at 1.6 Å, Ag at 2.9 Å", "on_the_relaxed_bare_face": "each element's outermost atom lies at a depth of 0.0 Å for Ag and 0.2 Å for Ba", "note": "The lattice lengths are the unstrained crystal's, and the bare levels the strained film's.", "bare_work_function_eV": 2.62}, "fit": "2 cells of BaAg₂(121) on 6 of TmMg(110), with [1-11] along [1-11], in 118.4 Å² and 108 atoms; the film is strained by +5.0% and −0.5% in the plane and −2.1% along its normal", "values": {"work_of_separation_J_per_m2": 1.52, "shortest_distance_across_A": 2.69, "contact_potential_eV": -1.22}, "standard_errors": {}, "definitions": {"work_of_separation_J_per_m2": "The energy to part the interface into two relaxed slabs, with the film still strained.", "shortest_distance_across_A": "The shortest distance between an atom of the substrate and one of the film.", "contact_potential_eV": "The film's work function less the substrate's, on the bare faces that join."}, "search": ["the learned potential PET-MAD, with D3's dispersion, relaxed 32 placings, and has a work of separation of 1.49 J/m² for this one", "TmMg ends, before relaxing and in one cell of its face, in TmMg, TmMg at 2.6 Å", "BaAg₂ ends, before relaxing and in one cell of its face, in Ag, Ba₂Ag₂ at 0.8 Å, Ag at 1.6 Å, Ag at 2.9 Å", "the potential has no spin, and was given Y in place of Tm"], "other_endings": [], "bonding": "shortest distance across 2.69 Å (Ag–Mg, the film's atom first); contacts within 1.17 times their covalent radii and 0.7 Å of both atoms' shortest: Ag–Mg 9.3 per nm² at 2.69–3.33 Å, Ag–Tm 11.0 per nm² at 2.81–3.55 Å, Ba–Mg 1.7 per nm² at 3.51–3.56 Å, Ba–Tm 1.7 per nm² at 3.69 Å", "structure": {"cell_A": [[3.736, 5.284, 0.0], [-14.944, 10.567, 0.0], [0.0, 0.0, 35.84]], "symbols": "Tm Mg Tm Mg Tm Mg Tm Mg Tm Mg Tm Mg Tm Mg Tm Mg Tm Mg Tm Mg Tm Mg Tm Mg Tm Mg Tm Mg Tm Mg Tm Mg Tm Mg Tm Mg Tm Mg Tm Mg Tm Mg Tm Mg Tm Mg Tm Mg Tm Mg Tm Mg Tm Mg Tm Mg Tm Mg Tm Mg Ag Ag Ba Ba Ag Ag Ag Ag Ba Ba Ag Ag Ag Ag Ba Ba Ag Ag Ag Ag Ba Ba Ag Ag Ag Ag Ba Ba Ag Ag Ag Ag Ba Ba Ag Ag Ag Ag Ba Ba Ag Ag Ag Ag Ba Ba Ag Ag", "substrate_atoms": 60, "positions_from_the_learned_potential_A": [[-11.21, 10.56, 6.7], [-9.34, 13.2, 6.55], [-11.21, 13.21, 9.24], [-9.34, 10.57, 9.32], [-11.21, 10.57, 11.98], [-9.34, 13.21, 11.98], [-11.25, 13.21, 14.61], [-9.32, 10.63, 14.74], [-11.31, 10.68, 17.3], [-9.28, 13.12, 17.16], [-3.74, 10.56, 6.7], [-5.61, 7.92, 6.55], [-7.48, 7.92, 9.24], [-5.6, 5.28, 9.32], [-7.47, 5.28, 11.98], [-5.6, 7.93, 11.98], [-7.5, 7.96, 14.71], [-5.64, 5.34, 14.63], [-7.46, 5.52, 17.36], [-5.39, 7.95, 17.27], [-7.47, 10.56, 6.7], [-9.34, 7.92, 6.55], [-7.48, 13.21, 9.24], [-5.6, 10.57, 9.32], [-7.47, 10.57, 11.98], [-9.34, 7.93, 11.98], [-11.15, 7.94, 14.65], [-5.58, 10.56, 14.67], [-7.33, 10.51, 17.41], [-9.5, 8.07, 17.53], [-3.74, 5.27, 6.7], [-1.87, 7.92, 6.55], [-3.74, 7.92, 9.24], [-1.87, 5.28, 9.32], [-3.74, 5.28, 11.98], [-1.87, 7.93, 11.98], [-3.7, 7.94, 14.65], [-1.81, 5.3, 14.64], [-3.79, 5.14, 17.21], [-2.11, 7.96, 17.47], [-11.21, 15.84, 6.7], [-13.08, 13.2, 6.55], [-0.0, 2.64, 9.24], [-13.08, 10.57, 9.32], [0.0, 0.0, 11.98], [1.87, 2.64, 11.98], [-0.03, 2.6, 14.7], [-13.04, 10.53, 14.59], [-11.18, 15.72, 17.16], [1.76, 2.73, 17.38], [-0.0, 5.27, 6.7], [-1.87, 2.63, 6.55], [-0.0, 7.92, 9.24], [1.87, 5.28, 9.32], [0.0, 5.28, 11.98], [-1.87, 2.64, 11.98], [-3.73, 2.66, 14.76], [1.78, 5.25, 14.67], [-0.09, 5.41, 17.46], [-1.62, 2.58, 17.58], [-2.12, 7.97, 29.29], [-1.3, 0.97, 28.82], [-0.62, 4.7, 29.07], [-4.9, 6.09, 28.86], [-13.58, 12.35, 28.6], [-3.37, 2.7, 28.06], [1.9, 4.08, 26.85], [-2.88, 4.83, 26.26], [-2.34, 8.53, 26.08], [-0.76, 2.05, 25.85], [-0.2, 5.81, 25.9], [-5.02, 6.49, 25.29], [-3.49, 2.52, 23.92], [-13.82, 11.32, 23.55], [1.81, 4.41, 23.07], [-2.47, 5.72, 23.04], [-5.55, 4.25, 22.85], [-0.98, 2.49, 22.55], [-5.38, 5.71, 19.78], [-0.54, 4.09, 20.26], [-3.61, 2.65, 20.5], [-13.66, 11.67, 20.42], [2.0, 4.88, 19.52], [-2.44, 5.97, 19.57], [-11.46, 10.62, 29.29], [-6.91, 8.9, 28.82], [-9.96, 7.34, 29.07], [-10.5, 14.02, 28.86], [-4.24, 9.71, 28.6], [-8.97, 10.62, 28.06], [-7.44, 6.72, 26.85], [-8.48, 12.76, 26.26], [-11.68, 11.17, 26.08], [-6.37, 9.97, 25.85], [-9.54, 8.46, 25.9], [-10.63, 14.41, 25.29], [-9.05, 10.43, 23.9], [-4.46, 8.71, 23.55], [-7.52, 7.07, 22.97], [-8.11, 13.65, 22.99], [-11.18, 12.11, 22.89], [-6.54, 10.44, 22.43], [-10.91, 13.47, 19.37], [-5.99, 11.83, 19.97], [-9.24, 10.55, 20.54], [-4.22, 8.86, 20.42], [-7.29, 7.87, 19.28], [-11.76, 8.48, 19.41]], "relaxed_positions_A": [[-11.21, 10.56, 6.7], [-9.34, 13.2, 6.55], [-11.21, 13.21, 9.24], [-9.34, 10.57, 9.32], [-11.21, 10.57, 11.98], [-9.34, 13.21, 11.98], [-11.25, 13.2, 14.57], [-9.33, 10.61, 14.69], [-11.34, 10.62, 17.2], [-9.3, 13.06, 17.1], [-3.74, 10.56, 6.7], [-5.61, 7.92, 6.55], [-7.48, 7.92, 9.24], [-5.6, 5.28, 9.32], [-7.47, 5.28, 11.98], [-5.6, 7.93, 11.98], [-7.49, 7.96, 14.66], [-5.63, 5.32, 14.58], [-7.45, 5.53, 17.27], [-5.39, 7.96, 17.17], [-7.47, 10.56, 6.7], [-9.34, 7.92, 6.55], [-7.48, 13.21, 9.24], [-5.6, 10.57, 9.32], [-7.47, 10.57, 11.98], [-9.34, 7.93, 11.98], [-11.16, 7.92, 14.61], [-5.57, 10.56, 14.62], [-7.32, 10.5, 17.3], [-9.5, 8.05, 17.39], [-3.74, 5.27, 6.7], [-1.87, 7.92, 6.55], [-3.74, 7.92, 9.24], [-1.87, 5.28, 9.32], [-3.74, 5.28, 11.98], [-1.87, 7.93, 11.98], [-3.7, 7.94, 14.61], [-1.83, 5.28, 14.6], [-3.79, 5.17, 17.14], [-2.08, 7.97, 17.37], [-11.21, 15.84, 6.7], [-13.08, 13.2, 6.55], [-0.0, 2.64, 9.24], [-13.08, 10.57, 9.32], [0.0, 0.0, 11.98], [1.87, 2.64, 11.98], [-0.02, 2.59, 14.65], [-13.06, 10.52, 14.53], [-11.17, 15.7, 17.1], [1.77, 2.7, 17.27], [-0.0, 5.27, 6.7], [-1.87, 2.63, 6.55], [-0.0, 7.92, 9.24], [1.87, 5.28, 9.32], [0.0, 5.28, 11.98], [-1.87, 2.64, 11.98], [-3.73, 2.65, 14.74], [1.79, 5.25, 14.63], [-0.11, 5.37, 17.37], [-1.66, 2.56, 17.45], [-2.11, 8.04, 29.28], [-1.29, 1.03, 28.8], [-0.6, 4.76, 29.05], [-4.89, 6.15, 28.84], [-13.56, 12.41, 28.58], [-3.36, 2.76, 28.04], [1.91, 4.14, 26.84], [-2.87, 4.89, 26.24], [-2.33, 8.59, 26.06], [-0.75, 2.11, 25.83], [-0.19, 5.87, 25.88], [-5.01, 6.55, 25.27], [-3.48, 2.56, 23.89], [-13.83, 11.34, 23.51], [1.8, 4.44, 23.04], [-2.48, 5.76, 23.01], [-5.55, 4.24, 22.82], [-0.98, 2.51, 22.51], [-5.37, 5.68, 19.59], [-0.53, 4.09, 20.19], [-3.61, 2.66, 20.43], [-13.66, 11.69, 20.36], [1.98, 4.93, 19.4], [-2.42, 5.94, 19.47], [-11.45, 10.68, 29.28], [-6.89, 8.96, 28.8], [-9.94, 7.4, 29.05], [-10.49, 14.08, 28.84], [-4.22, 9.77, 28.58], [-8.96, 10.68, 28.04], [-7.43, 6.78, 26.84], [-8.47, 12.82, 26.24], [-11.67, 11.23, 26.06], [-6.36, 10.03, 25.83], [-9.53, 8.52, 25.88], [-10.61, 14.47, 25.27], [-9.05, 10.45, 23.85], [-4.47, 8.73, 23.52], [-7.51, 7.1, 22.94], [-8.14, 13.69, 22.94], [-11.18, 12.09, 22.84], [-6.54, 10.48, 22.39], [-10.91, 13.53, 19.3], [-5.99, 11.79, 19.82], [-9.23, 10.56, 20.45], [-4.22, 8.88, 20.37], [-7.3, 7.83, 19.19], [-11.73, 8.5, 19.34]], "largest_force_eV_per_A": 0.029}, "notes_on_the_results": {"warnings": ["The joined cell has rearranged, moving an atom of Ag in BaAg₂ by 2.0 Å, and another search could end elsewhere.", "The crystals have begun to react or mix, and the values include that. These atoms have lost at least half of their shortest bonds to their own crystal, and are bonded to the other: 1 Ag of BaAg₂ (from Ag to Mg).", "In the joined cell, through much of the slab of BaAg₂, some distances between neighbours have changed by about 0.3 Å beyond any strain, so it may no longer have the structure that is named."]}, "run_times": ["structure search with the learned potential PET-MAD and D3 (108 atoms): 135 s on 16 vCPUs (AMD EPYC).", "r²SCAN+rVV10 relaxation of a slab in our DFT code, 3 runs (48 to 108 atoms): 77 to 649 s each on 16 vCPUs (AMD EPYC).", "r²SCAN+rVV10 single point of a slab in our DFT code, 3 runs (48 to 108 atoms): 41 to 303 s each on 16 vCPUs (AMD EPYC)."]}